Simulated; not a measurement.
{"material": "amorphous GeO₂", "defect": "Cu in place of Ge", "method": "These results are calculated by density functional theory, in the hybrid HSE06 unless a key names another functional. The film is modelled by 6 periodic cells, with no surface, which were chosen from 11 for a low energy and a wide gap. First the learned potential PET-MAD-S 1.6 quenched them from the melt at about 60 K/ps, with springs to keep hot anions from pairing. r²SCAN then aged each by keeping whichever of over 100 local disturbances lowered it, and r²SCAN+rVV10 relaxed it to zero stress. Plain r²SCAN then relaxed its atoms once more. Each site is a random Ge atom of a cell. The film only relaxes about the defect, and isn't melted or annealed with it, so an impurity that was there during growth may be bonded otherwise. Our plane-wave PAW DFT code relaxed each charge at fixed volume and spin, first in r²SCAN (500 eV) from distorted starts and from the neighbouring charges' structures, and then in HSE06 (450 eV) from the best of those, at the k-point (¼, ¼, ¼), with Γ too for the band edges. Spin–orbit coupling and zero-point motion are left out. Charged cells have Kumagai and Oba's correction, and vertical levels that of Gake et al., both in our own code, with the film's dielectric constants from perturbation theory in r²SCAN, at Γ in one to three of its cells.", "known_error": "In our tests, mostly on vacancies, H and main-group guests in oxides and nitrides, a site's thermodynamic level in HSE06 moved by 0.05 eV in VASP at the same structures (root mean square), by 0.2 in a cell four times as large, and by 0.2 with 60% more starts, which moved a mean of six sites by 0.1. Most hardly moved, and a few by 1 eV or more. Those starts moved HSE06's vertical levels by 0.4 eV, and formation energies in both HSE06 and r²SCAN by 0.2, apart from two sites in Si₃N₄. Where we compared them, HSE06's gaps of such cells lay from about 1.5 eV under measured ones (SiO₂ and AlN) to about 1 over (Nb₂O₅), so whether a level near an edge is in a real film's gap isn't settled.", "check_against_measurements": "In HSE06, eleven vertical levels in amorphous oxides were 0.9 eV from measured absorption, photoemission and detrapping energies (root mean square), which misses our bar of 0.6, though an absorption also has the attraction that these leave out. The error in a change was 1.2 eV, against 2.1 for predicting none. HSE06's thermodynamic levels in two silicate glasses failed against redox potentials in melts: under 80% of pairs were in order, and changes were worse than predicting none. A melt compensates each charge and these cells don't, and the errors follow the defect's charge, by about 1 eV for each unit.", "definitions": "A level is the Fermi level at which two relaxed charges are equal in energy, whatever barrier lies between them. A vertical level keeps the atoms of its first charge, and has no attraction between electron and hole. Each method's edges are its own highest filled and lowest empty levels of the same cell with nothing added. They can be tail states, and they and the film's own traps can lie on the miscoordinated atoms that a fast quench leaves. U is the level at which a charge gains an electron less that at which it loses one. It is given only at sites where every carrier is on or beside the defect, and the spin on the Cu changes in both steps with no bond between anions made or broken, so its mean needn't be the difference of the mean levels. A carrier counts as spread if under about half of it lies in a sphere of 15 atoms' volume. So small a cell can't hold a shallow, hydrogen-like state. A state with no unpaired electron is spin-restricted. Each method has its own state of each charge, which is the lowest that it found, except that one with a spread carrier has to be 0.7 eV lower to count, and one with a carrier trapped elsewhere 0.5 eV. Charges that weren't tried can be lower, as the film itself can trap further carriers. A bond is any contact within 0.45 Å of the covalent radii's sum that no third atom bridges at over 80°. Formation energies have the Fermi level at the method's own valence edge, and exchange atoms with fcc Cu and Ge. They leave out what the glass itself gained, where undoing the defect shows a gain. If the Cu held all the change, its formal valence would be the charge plus 4. An atom's spin or share is that in its Voronoi cell.", "charges_tried": ["0", "−1", "−2"], "charges_left_out_as_too_large_for_the_cell": ["−3"], "site": "5 of 6", "place_angstrom": [-0.16, 6.57, 2.27], "bonds_of_the_Ge_that_was_there_in_r2scan": "O at 1.75, O at 1.75, O at 1.76, O at 1.76 Å", "the_host_cells_atoms_by_number_of_bonds_in_r2scan": {"Ge": {"4": 36}, "O": {"2": 72}}, "structure_before_relaxing_made_from_the_r2scan_host": {"lattice_angstrom": [[12.326, -0.205, -0.277], [-0.206, 11.805, -0.128], [-0.279, -0.127, 11.4]], "positions_angstrom": {"Ge1": [4.34, 6.1, 3.84], "Ge2": [3.3, 0.14, 9.24], "Ge3": [2.19, 4.35, 8.9], "Ge4": [5.08, 2.06, 2.57], "Ge5": [4.16, 5.97, 7.0], "Ge6": [8.89, 7.92, 3.61], "Ge7": [11.45, 9.47, 8.55], "Ge8": [5.05, 1.23, 6.77], "Ge9": [4.36, 2.43, 10.8], "Ge10": [7.1, 5.72, 4.65], "Ge11": [1.97, 9.57, 7.82], "Ge12": [6.59, 3.94, 7.17], "Ge13": [1.63, 4.59, 3.51], "Ge14": [11.07, 9.94, 3.8], "Ge15": [8.91, 7.89, 9.43], "Ge16": [0.25, 2.47, 1.56], "Ge17": [8.96, 4.91, 8.85], "Ge18": [4.72, 11.15, 3.91], "Ge19": [4.97, 8.71, 7.75], "Ge20": [1.49, 6.27, 11.2], "Ge21": [6.52, 8.93, 5.05], "Ge22": [4.21, 7.78, 1.2], "Ge23": [-0.07, 11.8, -0.16], "Ge24": [9.91, 2.14, 8.42], "Ge25": [1.78, 11.07, 4.94], "Ge26": [0.57, 1.84, 8.25], "Ge27": [1.33, 9.04, 0.97], "Ge28": [6.85, 10.15, 9.62], "Ge29": [10.08, 4.5, 0.68], "Ge30": [7.22, 1.48, 10.13], "Ge31": [10.77, -0.15, 6.56], "Ge32": [2.85, 2.35, 4.96], "Ge33": [10.52, 0.23, 1.87], "Ge34": [8.05, 2.21, 1.78], "Ge35": [7.4, 8.48, 0.58], "O36": [3.23, 10.33, 4.32], "O37": [3.37, 3.57, 9.93], "O38": [3.03, 5.42, 2.92], "O39": [0.95, 1.52, 0.26], "O40": [9.11, 6.57, 8.31], "O41": [0.83, 5.72, 1.1], "O42": [0.9, 7.92, 10.92], "O43": [11.26, 3.22, 0.68], "O44": [4.82, 0.31, 2.57], "O45": [10.51, 10.1, 7.22], "O46": [8.13, 7.38, 10.91], "O47": [8.25, 8.95, 4.89], "O48": [11.92, 1.11, 2.44], "O49": [7.26, 4.5, 8.68], "O50": [7.61, 4.64, 5.91], "O51": [4.96, 4.43, 6.87], "O52": [0.27, 5.69, 3.72], "O53": [1.84, 3.76, 5.03], "O54": [7.19, -0.01, 9.24], "O55": [3.48, 6.52, 0.2], "O56": [4.59, 0.12, 8.04], "O57": [5.86, 2.55, 9.88], "O58": [3.05, 9.11, 1.33], "O59": [0.45, 8.76, 8.11], "O60": [2.81, 5.73, 8.04], "O61": [5.49, 0.42, 5.3], "O62": [8.57, 6.21, 3.86], "O63": [5.26, 9.51, 9.26], "O64": [1.95, 0.91, 4.52], "O65": [11.51, 1.82, 9.05], "O66": [6.77, 2.4, 2.94], "O67": [8.04, 8.41, 2.18], "O68": [6.19, 7.2, 5.11], "O69": [1.93, 1.17, 9.05], "O70": [0.47, 10.14, 4.3], "O71": [5.85, 9.59, 6.51], "O72": [3.6, 6.4, 5.4], "O73": [4.69, 7.49, 2.85], "O74": [10.52, 8.55, 9.69], "O75": [5.76, 5.04, 3.75], "O76": [10.76, 0.04, 0.12], "O77": [9.85, 3.79, 7.83], "O78": [0.74, 10.65, 0.89], "O79": [4.7, 2.92, 1.1], "O80": [6.48, 2.19, 7.13], "O81": [3.96, 0.72, 10.73], "O82": [5.35, 7.01, 7.78], "O83": [0.32, 8.25, 2.21], "O84": [8.77, 2.19, 9.74], "O85": [7.5, 10.12, -0.07], "O86": [5.73, 8.04, 0.39], "O87": [-0.04, 0.96, 6.87], "O88": [5.91, 9.89, 3.72], "O89": [9.18, 1.11, 2.51], "O90": [10.6, 8.24, 3.83], "O91": [9.54, 0.94, 7.18], "O92": [7.43, 1.29, 0.43], "O93": [7.95, 9.15, 8.67], "O94": [2.52, 10.31, 9.31], "O95": [3.27, 8.54, 7.31], "O96": [9.59, 4.95, 10.46], "O97": [1.19, 3.42, 7.83], "O98": [1.78, 10.89, 6.68], "O99": [1.07, 5.17, 9.96], "O100": [1.54, 3.29, 2.34], "O101": [10.51, 5.95, 1.6], "O102": [3.54, 2.09, 6.54], "O103": [10.4, 10.38, 2.26], "O104": [-0.26, 11.12, 9.6], "O105": [10.32, 11.2, 4.77], "O106": [8.61, 3.82, 1.36], "O107": [4.12, 2.75, 3.84], "Cu108": [-0.16, 6.57, 2.27]}}, "gap_in_hse06_ev": 5.19, "gap_in_r2scan_ev": 3.9, "levels": [{"charges": "0/−1", "above_valence_edge_in_hse06_ev": 2.03, "below_conduction_edge_in_hse06_ev": 3.17, "above_valence_edge_in_r2scan_ev": 1.43}, {"charges": "−1/−2", "above_valence_edge_in_hse06_ev": 3.28, "below_conduction_edge_in_hse06_ev": 1.91, "above_valence_edge_in_r2scan_ev": 2.86}], "vertical_levels": [{"from_charge": "0", "to_charge": "−1", "above_valence_edge_in_hse06_ev": 3.54, "below_conduction_edge_in_hse06_ev": 1.65}, {"from_charge": "−1", "to_charge": "0", "above_valence_edge_in_hse06_ev": 1.06, "below_conduction_edge_in_hse06_ev": 4.13}, {"from_charge": "−1", "to_charge": "−2", "above_valence_edge_in_hse06_ev": 5.13, "below_conduction_edge_in_hse06_ev": 0.06}, {"from_charge": "−2", "to_charge": "−1", "above_valence_edge_in_hse06_ev": 1.96, "below_conduction_edge_in_hse06_ev": 3.24}], "u_by_charge_in_hse06_ev": {"−1": 1.25}, "states_in_hse06": [{"charge": "0", "unpaired_electrons": 1, "carriers": "on or beside the defect", "lowest_of_the_charges_tried_at_fermi_levels": "below 2.03 eV", "formation_energy_in_r2scan_ev": 5.81, "bonds_of_the_added_Cu": "O at 1.78, O at 1.78, O at 1.81, O at 2.12 Å", "atoms_with_most_spin": [{"atom": "O52", "spin": 0.92, "from_the_added_atom_angstrom": 2.5, "bonds": "Ge at 1.77 Å"}], "other_minima": [{"uncorrected_energy_over_this_in_hse06_ev": 0.07, "unpaired_electrons": 3}, {"uncorrected_energy_over_this_in_hse06_ev": 0.13, "unpaired_electrons": 1, "carriers": "some trapped elsewhere in the film"}, {"uncorrected_energy_over_this_in_hse06_ev": 0.21, "unpaired_electrons": 3}, {"uncorrected_energy_over_this_in_hse06_ev": 0.26, "unpaired_electrons": 1}], "unpaired_electrons_tried_in_either_method": [1, 3], "starts": {"HSE06": 6, "r²SCAN": 21}, "largest_force_ev_per_angstrom": 0.045, "relaxed_positions_of_atoms_that_moved_over_0.15_angstrom": {"Ge1": [4.23, 6.16, 3.94], "Ge3": [2.12, 4.45, 9.12], "Ge5": [4.1, 5.95, 7.16], "Ge6": [8.94, 7.7, 3.42], "Ge16": [0.24, 2.61, 1.42], "Ge20": [1.29, 6.39, 11.45], "Ge21": [6.7, 8.9, 5.02], "Ge27": [1.53, 9.23, 0.98], "O38": [2.87, 5.55, 3.08], "O39": [0.93, 1.64, 0.13], "O41": [0.4, 6.07, 1.31], "O42": [0.92, 8.05, 10.99], "O47": [8.42, 8.76, 4.75], "O48": [12.0, 1.28, 2.37], "O51": [4.85, 4.39, 7.09], "O52": [0.01, 5.38, 3.77], "O53": [1.72, 3.56, 4.9], "O55": [3.27, 6.52, 0.47], "O58": [3.27, 9.28, 1.17], "O60": [2.76, 5.81, 8.24], "O62": [8.5, 6.06, 3.82], "O64": [1.99, 0.77, 4.43], "O70": [0.46, 10.01, 4.48], "O71": [6.04, 9.53, 6.51], "O72": [3.57, 6.36, 5.55], "O73": [4.55, 7.57, 2.96], "O75": [5.62, 5.07, 3.8], "O78": [0.91, 10.83, 0.88], "O83": [0.77, 8.43, 2.35], "O86": [5.73, 7.77, 0.45], "O88": [6.06, 9.91, 3.75], "O90": [10.68, 8.13, 3.41], "O97": [1.14, 3.54, 8.0], "O99": [1.0, 5.17, 10.26], "O100": [1.56, 3.51, 2.05], "O101": [10.27, 6.07, 1.72], "O103": [10.59, 10.47, 2.22], "Cu108": [-0.55, 7.25, 2.23]}}, {"charge": "−1", "unpaired_electrons": 2, "carriers": "on or beside the defect", "lowest_of_the_charges_tried_at_fermi_levels": "above 2.03 eV and below 3.28 eV", "formation_energy_in_r2scan_ev": 7.24, "correction_included_in_hse06_ev": 0.3, "bonds_of_the_added_Cu": "O at 1.84, O at 1.85, O at 1.87, O at 1.88 Å", "atoms_with_most_spin": [{"atom": "Cu108", "spin": 1.03}, {"atom": "O52", "spin": 0.37, "from_the_added_atom_angstrom": 1.9, "bonds": "Ge at 1.73, Cu at 1.88 Å"}, {"atom": "O41", "spin": 0.24, "from_the_added_atom_angstrom": 1.9, "bonds": "Ge at 1.73, Cu at 1.87 Å"}, {"atom": "O101", "spin": 0.16, "from_the_added_atom_angstrom": 1.9, "bonds": "Ge at 1.71, Cu at 1.85 Å"}], "other_minima": [{"uncorrected_energy_over_this_in_hse06_ev": 0.21, "unpaired_electrons": 2}, {"uncorrected_energy_over_this_in_hse06_ev": 0.33, "unpaired_electrons": 0}], "unpaired_electrons_tried_in_either_method": [0, 2], "starts": {"HSE06": 5, "r²SCAN": 16}, "largest_force_ev_per_angstrom": 0.014, "relaxed_positions_of_atoms_that_moved_over_0.15_angstrom": {"Ge13": [1.5, 4.67, 3.38], "Ge20": [1.45, 6.27, 11.44], "Ge27": [1.51, 9.11, 1.03], "O41": [0.8, 5.77, 1.36], "O52": [0.14, 5.65, 3.82], "O53": [1.77, 3.75, 4.9], "O58": [3.28, 9.2, 1.17], "O70": [0.44, 10.1, 4.58], "O78": [0.94, 10.73, 0.82], "O83": [0.69, 8.42, 2.38], "O86": [5.85, 7.83, 0.48], "O98": [1.95, 10.96, 6.68], "O99": [1.08, 5.14, 10.18], "O103": [10.58, 10.37, 2.25], "Cu108": [-0.28, 6.85, 2.44]}}, {"charge": "−2", "unpaired_electrons": 1, "carriers": "on or beside the defect", "lowest_of_the_charges_tried_at_fermi_levels": "above 3.28 eV", "formation_energy_in_r2scan_ev": 10.1, "correction_included_in_hse06_ev": 0.98, "bonds_of_the_added_Cu": "O at 1.82, O at 1.85, O at 1.93, O at 2.25 Å", "atoms_with_most_spin": [{"atom": "Cu108", "spin": 0.75}], "other_minima": [{"uncorrected_energy_over_this_in_hse06_ev": 0.07, "unpaired_electrons": 1}], "unpaired_electrons_tried_in_either_method": [1], "starts": {"HSE06": 2, "r²SCAN": 13}, "largest_force_ev_per_angstrom": 0.022, "relaxed_positions_of_atoms_that_moved_over_0.15_angstrom": {"Ge3": [2.2, 4.46, 9.14], "Ge6": [9.04, 7.84, 3.5], "Ge7": [11.35, 9.75, 8.37], "Ge14": [11.88, 9.19, 3.16], "Ge20": [1.39, 6.18, 11.66], "Ge21": [6.71, 8.94, 5.04], "Ge23": [-0.28, 11.86, -0.01], "Ge24": [9.86, 2.17, 8.25], "Ge26": [0.56, 2.0, 8.19], "Ge27": [1.54, 9.19, 0.94], "Ge31": [10.85, 0.11, 6.15], "Ge33": [10.7, 0.15, 2.63], "Ge34": [8.14, 2.03, 1.8], "O38": [3.12, 5.25, 3.0], "O39": [0.77, 1.58, 0.29], "O41": [0.83, 5.77, 1.63], "O42": [0.86, 7.81, 11.19], "O43": [11.2, 3.32, 0.85], "O45": [10.62, 10.38, 6.92], "O47": [8.44, 8.88, 4.79], "O48": [12.02, 1.29, 2.73], "O51": [4.83, 4.41, 6.94], "O52": [0.35, 5.68, 4.14], "O55": [3.43, 6.47, 0.41], "O56": [4.58, 0.27, 8.17], "O57": [5.94, 2.5, 10.02], "O58": [3.29, 9.21, 1.11], "O59": [0.42, 9.03, 8.1], "O60": [2.79, 5.83, 8.24], "O61": [5.45, 0.27, 5.4], "O64": [2.1, 0.76, 4.37], "O65": [11.46, 2.01, 8.9], "O67": [8.2, 8.43, 2.1], "O70": [0.43, 10.07, 4.78], "O73": [4.53, 7.57, 2.96], "O74": [10.48, 8.62, 9.37], "O76": [10.76, 0.1, 0.68], "O77": [9.67, 3.81, 7.68], "O78": [0.93, 10.75, 0.64], "O81": [3.85, 0.81, 10.79], "O83": [0.79, 8.67, 2.46], "O84": [8.77, 2.09, 9.61], "O85": [7.41, 10.0, -0.1], "O86": [5.86, 7.75, 0.52], "O87": [0.05, 1.19, 6.73], "O89": [9.19, 1.03, 2.73], "O90": [10.8, 7.82, 3.58], "O91": [9.58, 1.07, 6.94], "O92": [7.57, 1.07, 0.45], "O96": [9.56, 4.76, 10.34], "O97": [1.26, 3.58, 7.97], "O98": [2.03, 11.01, 6.7], "O99": [1.11, 5.09, 10.33], "O101": [10.13, 5.99, 1.45], "O103": [10.78, 10.2, 2.32], "O104": [-0.7, 11.32, 9.69], "O105": [10.4, 11.62, 4.38], "O106": [8.51, 3.61, 1.18], "O107": [4.26, 2.63, 3.93], "Cu108": [-0.66, 6.27, 2.75]}}]}